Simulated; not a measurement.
{"material": "Hf0.5Zr0.5O2 with Ge on 3.12% of the cation sites and Ti on 3.12% of the cation sites, stress-free", "series": ["Hf0.5Zr0.5O2 with 1 Ge on cation sites and 1 X on cation sites, in a cell of 32 formula units, stress-free: the element X changes", "Fluorite oxides with 1 Ge on cation sites and 1 Ti on cation sites, in a cell of 32 formula units, stress-free: the host changes", "Hf0.5Zr0.5O2 with n Ge on cation sites and n Ti on cation sites, in a cell of 32 formula units, stress-free: the number n changes"], "method": "Plane-wave PAW DFT in our DFT code, with static nuclei, in a neutral periodic cell of 32 formula units, Hf15Zr15GeTiO64. Structures were searched with the learned potential PET-MAD, which also proposed the steps, and relaxed on r²SCAN+rVV10's forces at the k-point (¼, ¼, ¼). Values in r²SCAN, PBEsol and LDA are each relaxed again in that functional, on its own lattice, and HSE06's are single points on the r²SCAN+rVV10 structures. Energies, gaps and charges are taken on four k-points that include Γ, after a search for lower electronic states, which also tries spin in the main method, and in the others if the gap is narrow. A gap is between the last filled and the first empty level there, a defect's included. The smooth cutoff is centred at 570 eV, or 510 eV in HSE06. The cell's edges are free and its angles held, but for the monoclinic phase's own. The polar phase's long axis is a, its polar and spacer layers alternate along b, and its polar axis is c. Space groups are those of the pure oxides. Each phase was tested for a plateau by relaxing its atoms further, towards 0.001 eV/Å, and then its cell if they moved, and any fall of over 0.5 meV per formula unit was kept. The cations are in one fixed quasi-random arrangement. Coordinations are Hoppe's effective ones, with their weighted bond lengths. The search for the tetragonal phase leans against forms in which Hf and Zr lose their eighth bond, and of two searches for a sevenfold phase, one that keeps it whole is preferred to one that half collapses. Two cells' levels are lined up by the mean electrostatic potential at their O atoms. There is no vibrational, surface or interface energy.", "known_errors": ["The checks against measurements give mean differences, for r²SCAN+rVV10 unless another method is named. Our marks were set beforehand. A value's is in brackets, and changes between compositions or stresses have to be within 50% of their size, with 80% going the right way.", "The polar phase's lattice constants, against measured ones of HfO2 with Ce, Y or Zr and of ZrO2: 0.6% off on 16 values (mark 1%). This met our marks.", "The HSE06 gap, against a film of Hf0.5Zr0.5O2: 6% too high on 1 value (mark 10%). This met our marks.", "The tetragonal phase's energy over the monoclinic's at 0 K, against the heats of that change in hot HfO2 and ZrO2: 28% too high on 2 values (mark 30%); the change is 98% off. This missed our marks.", "Whether the dopants with which one lab found a high remanent polarisation (Y, La, Sr, Ba, Nd, Sm and Er) favour polar over monoclinic HfO2, at 6.25%, more than those with a low one (Al, Ga, In, Mg, Co and Ni): 42 of 42 pairs go the right way. This met our marks. The order within either group wasn't tested.", "Which way HfO2's phases move with more Y, Sr, Ba, Mg or Ce, against experiment: 5 of 6 go the right way. This met our marks. The wrong one is Mg's.", "Other dopants weren't checked, nor the effects of vacancies or strain.", "VASP's r²SCAN+rVV10 differs by 6% on 23 energies (of 36 meV per formula unit on average).", "In undoped crystals, on 33 energies (of 47 meV per formula unit on average), the differences from the RPA are 6% for r²SCAN+rVV10, 33% for r²SCAN, 13% for PBEsol, 35% for LDA and 50% for HSE06.", "A doped cell's stress-free phases are searched twice, the second time harder. So a lower form may remain.", "Another quasi-random arrangement of the dopants changed 84 energies between phases by 24% on average, and 28 meV per formula unit at most."], "doubts": ["Some of these results are doubtful; see the notes after them."], "energy_over_the_polar_phase_meV_per_formula_unit": {"monoclinic (P2₁/c)": {"r²SCAN+rVV10": -38.1, "r²SCAN": -53.6, "PBEsol": -55.8, "LDA": -44.7, "HSE06": -64.7, "methods_agree_on_the_sign": "yes"}, "antipolar orthorhombic (Pbca)": {"r²SCAN+rVV10": -4.0, "r²SCAN": 2.9, "PBEsol": -3.0, "LDA": -7.3, "HSE06": 7.1, "methods_agree_on_the_sign": "no"}, "tetragonal (P4₂/nmc)": {"r²SCAN+rVV10": 19.1, "r²SCAN": 20.1, "PBEsol": 20.4, "LDA": 11.0, "HSE06": 17.5, "methods_agree_on_the_sign": "yes"}, "non-polar orthorhombic (Pbcn)": {"r²SCAN+rVV10": 54.6, "r²SCAN": 19.7, "PBEsol": 55.7, "HSE06": -2.0, "methods_agree_on_the_sign": "too close to tell among these, but there is no value in LDA"}}, "lowest_of_these": {"r²SCAN+rVV10": "monoclinic", "r²SCAN": "monoclinic", "PBEsol": "monoclinic", "LDA": "monoclinic", "HSE06": "monoclinic"}, "r²SCAN+rVV10_over_the_polar_phase_in_two_other_quasi_random_arrangements_searched_once_meV_per_formula_unit": [{"monoclinic": -36.5, "antipolar": -3.4, "tetragonal": 32.5, "Pbcn": 58.2}, {"monoclinic": -39.2, "antipolar": -2.3, "tetragonal": 14.3, "Pbcn": 57.2}], "changes": {"from": "Hf0.5Zr0.5O2, stress-free", "the monoclinic (P2₁/c) phase's energy over the polar phase's, in meV per formula unit": {"r²SCAN+rVV10": 0.8, "r²SCAN": 2.1, "PBEsol": 0.6, "LDA": -0.5, "HSE06": 0.9, "methods_agree_on_the_sign": "too close to tell"}, "the antipolar orthorhombic (Pbca) phase's energy over the polar phase's, in meV per formula unit": {"r²SCAN+rVV10": 12.8, "r²SCAN": 15.9, "PBEsol": 11.0, "LDA": 8.6, "HSE06": 17.6, "methods_agree_on_the_sign": "yes"}, "the tetragonal (P4₂/nmc) phase's energy over the polar phase's, in meV per formula unit": {"r²SCAN+rVV10": -34.8, "r²SCAN": -36.3, "PBEsol": -30.1, "LDA": -28.2, "HSE06": -36.7, "methods_agree_on_the_sign": "yes"}, "the non-polar orthorhombic (Pbcn) phase's energy over the polar phase's, in meV per formula unit": {"r²SCAN+rVV10": -33.7, "r²SCAN": -26.8, "PBEsol": -29.8, "HSE06": -21.5, "methods_agree_on_the_sign": "yes among these, but there is no value in LDA"}, "the polar phase's gap, in eV": {"r²SCAN+rVV10": -1.19, "r²SCAN": -1.17, "PBEsol": -1.02, "LDA": -1.04, "HSE06": -1.05, "methods_agree_on_the_sign": "yes"}, "the polar phase's last filled and first empty levels, in eV": {"HSE06": [0.02, -1.03]}}, "phases": {"polar orthorhombic (Pca2₁)": {"search": "PET-MAD relaxed 51 starts, of which 51 kept this phase, and r²SCAN+rVV10 refined 2.", "r²SCAN+rVV10": {"a_b_c_A": [5.26, 5.02, 5.05], "volume_per_cation_site_A3": 33.34, "by_element": {"Ge": {"coordination": 5.4, "bond_A": 1.918, "bader_charge_e": 2.51}, "Hf": {"coordination": 6.7, "bond_A": 2.126, "bader_charge_e": 2.73}, "Zr": {"coordination": 6.6, "bond_A": 2.139, "bader_charge_e": 2.69}, "Ti": {"coordination": 5.7, "bond_A": 2.003, "bader_charge_e": 2.36}, "O": {"coordination": 3.3, "bond_A": 2.118, "bader_charge_e": -1.35}}, "mean_anion_shifts_from_fluorite_A": {"tetragonal_along_a": 0.373, "polar_along_c": 0.26, "antipolar_along_c": 0.273}, "rms_shift_from_the_pure_phase_A": 0.1}, "r²SCAN": {"a_b_c_A": [5.283, 5.031, 5.065]}, "PBEsol": {"a_b_c_A": [5.25, 5.015, 5.044]}, "LDA": {"a_b_c_A": [5.199, 4.977, 5.002]}, "gap_eV": {"r²SCAN+rVV10": 3.39, "r²SCAN": 3.41, "PBEsol": 3.01, "LDA": 3.01, "HSE06": 4.67}}, "monoclinic (P2₁/c)": {"search": "PET-MAD relaxed 51 starts, of which 51 kept this phase, and r²SCAN+rVV10 refined 2.", "r²SCAN+rVV10": {"a_b_c_A": [5.293, 5.097, 5.168], "angles_deg": [90.0, 90.0, 99.0], "volume_per_cation_site_A3": 34.42, "by_element": {"Ge": {"coordination": 5.6, "bond_A": 1.927, "bader_charge_e": 2.51}, "Hf": {"coordination": 6.7, "bond_A": 2.126, "bader_charge_e": 2.72}, "Zr": {"coordination": 6.6, "bond_A": 2.132, "bader_charge_e": 2.68}, "Ti": {"coordination": 5.5, "bond_A": 1.995, "bader_charge_e": 2.35}, "O": {"coordination": 3.4, "bond_A": 2.118, "bader_charge_e": -1.34}}}, "r²SCAN": {"a_b_c_A": [5.325, 5.118, 5.164], "angles_deg": [90.0, 90.0, 99.1]}, "PBEsol": {"a_b_c_A": [5.29, 5.097, 5.161], "angles_deg": [90.0, 90.0, 99.3]}, "LDA": {"a_b_c_A": [5.231, 5.05, 5.131], "angles_deg": [90.0, 90.0, 99.3]}, "gap_eV": {"r²SCAN+rVV10": 3.41, "r²SCAN": 3.42, "PBEsol": 3.03, "LDA": 3.06, "HSE06": 4.69}, "last_filled_and_first_empty_levels'_shifts_from_the_polar_phase_eV": {"HSE06": [0.06, 0.08]}}, "antipolar orthorhombic (Pbca)": {"search": "PET-MAD relaxed 51 starts, of which 51 kept this phase, and r²SCAN+rVV10 refined 2.", "r²SCAN+rVV10": {"a_b_c_A": [5.215, 4.998, 5.051], "volume_per_cation_site_A3": 32.91, "by_element": {"Ge": {"coordination": 5.8, "bond_A": 1.952, "bader_charge_e": 2.49}, "Hf": {"coordination": 6.8, "bond_A": 2.133, "bader_charge_e": 2.73}, "Zr": {"coordination": 6.8, "bond_A": 2.144, "bader_charge_e": 2.69}, "Ti": {"coordination": 6.2, "bond_A": 2.035, "bader_charge_e": 2.35}, "O": {"coordination": 3.4, "bond_A": 2.125, "bader_charge_e": -1.35}}}, "r²SCAN": {"a_b_c_A": [5.225, 5.012, 5.066]}, "PBEsol": {"a_b_c_A": [5.21, 4.993, 5.045]}, "LDA": {"a_b_c_A": [5.17, 4.954, 5.002]}, "gap_eV": {"r²SCAN+rVV10": 3.41, "r²SCAN": 3.4, "PBEsol": 3.05, "LDA": 3.07, "HSE06": 4.69}, "last_filled_and_first_empty_levels'_shifts_from_the_polar_phase_eV": {"HSE06": [0.01, 0.03]}}, "tetragonal (P4₂/nmc)": {"search": "PET-MAD relaxed 51 starts, of which 51 kept this phase, and r²SCAN+rVV10 refined 2.", "r²SCAN+rVV10": {"a_b_c_A": [5.2, 5.057, 5.054], "volume_per_cation_site_A3": 33.23, "by_element": {"Ge": {"coordination": 4.0, "bond_A": 1.79, "bader_charge_e": 2.5}, "Hf": {"coordination": 6.4, "bond_A": 2.127, "bader_charge_e": 2.74}, "Zr": {"coordination": 6.6, "bond_A": 2.144, "bader_charge_e": 2.7}, "Ti": {"coordination": 4.6, "bond_A": 1.915, "bader_charge_e": 2.34}, "O": {"coordination": 3.1, "bond_A": 2.108, "bader_charge_e": -1.35}}, "rms_shift_from_the_pure_phase_A": 0.17, "share_of_Hf_and_Zr_with_eight_bonds_of_those_that_vacancies_allow": 0.97}, "r²SCAN": {"a_b_c_A": [5.229, 5.071, 5.066]}, "PBEsol": {"a_b_c_A": [5.185, 5.051, 5.048]}, "LDA": {"a_b_c_A": [5.101, 5.007, 5.014]}, "gap_eV": {"r²SCAN+rVV10": 3.79, "r²SCAN": 3.82, "PBEsol": 3.38, "LDA": 3.29, "HSE06": 5.1}, "last_filled_and_first_empty_levels'_shifts_from_the_polar_phase_eV": {"HSE06": [-0.11, 0.32]}}, "non-polar orthorhombic (Pbcn)": {"search": "PET-MAD relaxed 51 starts, of which 51 kept this phase, and r²SCAN+rVV10 refined 2.", "r²SCAN+rVV10": {"a_b_c_A": [5.631, 4.939, 5.164], "volume_per_cation_site_A3": 35.91, "by_element": {"Ge": {"coordination": 5.9, "bond_A": 1.92, "bader_charge_e": 2.56}, "Hf": {"coordination": 5.8, "bond_A": 2.078, "bader_charge_e": 2.74}, "Zr": {"coordination": 5.8, "bond_A": 2.096, "bader_charge_e": 2.7}, "Ti": {"coordination": 5.7, "bond_A": 1.962, "bader_charge_e": 2.38}, "O": {"coordination": 2.9, "bond_A": 2.074, "bader_charge_e": -1.35}}}, "r²SCAN": {"a_b_c_A": [5.695, 4.924, 5.196]}, "PBEsol": {"a_b_c_A": [5.653, 4.926, 5.167]}, "gap_eV": {"r²SCAN+rVV10": 3.95, "r²SCAN": 3.93, "PBEsol": 3.55, "HSE06": 5.26}, "last_filled_and_first_empty_levels'_shifts_from_the_polar_phase_eV": {"HSE06": [-0.35, 0.24]}}}, "r²SCAN+rVV10_structure_of_the_polar_phase": {"cell_A": [[10.521, 0.0, 0.0], [0.0, 10.04, 0.0], [0.0, 0.0, 10.1]], "fractional_positions": {"Ge": "0.0296 0.9957 0.0121", "Hf": "0.0165 0.0099 0.4982; 0.9790 0.2385 0.7512; 0.0133 0.5068 0.5006; 0.9871 0.7400 0.2522; 0.2651 0.2421 0.5016; 0.2641 0.7377 0.4954; 0.4877 0.2470 0.2536; 0.4808 0.2447 0.7499; 0.5175 0.5122 0.9969; 0.5161 0.5081 0.4988; 0.4848 0.7385 0.2484; 0.7291 0.0113 0.7476; 0.7638 0.2425 0.9958; 0.7677 0.2410 0.4957; 0.7669 0.7497 0.0014", "Zr": "0.9881 0.2376 0.2431; 0.0166 0.5091 0.0013; 0.9842 0.7473 0.7509; 0.2391 0.0081 0.2518; 0.2297 0.0064 0.7545; 0.2636 0.2475 0.0049; 0.2316 0.5095 0.7465; 0.2671 0.7374 0.0025; 0.5115 0.0096 0.0009; 0.5137 0.0096 0.4986; 0.4821 0.7420 0.7464; 0.7360 0.0066 0.2456; 0.7372 0.5069 0.2480; 0.7360 0.5105 0.7492; 0.7654 0.7437 0.4993", "Ti": "0.2289 0.5026 0.2571", "O": "0.1405 0.1407 0.1283; 0.1175 0.1458 0.3785; 0.1336 0.1473 0.6311; 0.0901 0.1256 0.8855; 0.0734 0.4081 0.1797; 0.1841 0.4117 0.4240; 0.0653 0.4085 0.6756; 0.1793 0.4054 0.9225; 0.1434 0.6366 0.1340; 0.1143 0.6415 0.3769; 0.1323 0.6463 0.6249; 0.1149 0.6465 0.8788; 0.0672 0.9080 0.1727; 0.1813 0.9071 0.4257; 0.0647 0.9115 0.6749; 0.1794 0.9106 0.9390; 0.3891 0.1168 0.1291; 0.3661 0.1081 0.3770; 0.3823 0.1073 0.6268; 0.3538 0.1142 0.8775; 0.3156 0.3561 0.1875; 0.4338 0.3388 0.4332; 0.3156 0.3430 0.6768; 0.4313 0.3449 0.9306; 0.3920 0.6114 0.1195; 0.3599 0.6009 0.3660; 0.3823 0.6067 0.6183; 0.3656 0.6053 0.8716; 0.3210 0.8438 0.1777; 0.4314 0.8377 0.4281; 0.3111 0.8399 0.6770; 0.4277 0.8456 0.9230; 0.6395 0.1443 0.1242; 0.6168 0.1458 0.3730; 0.6326 0.1485 0.6235; 0.6029 0.1439 0.8750; 0.5690 0.4099 0.1760; 0.6814 0.4084 0.4267; 0.5647 0.4126 0.6798; 0.6830 0.4112 0.9267; 0.6397 0.6449 0.1234; 0.6142 0.6430 0.3733; 0.6336 0.6440 0.6228; 0.6148 0.6490 0.8746; 0.5673 0.9078 0.1779; 0.6829 0.9120 0.4284; 0.5631 0.9110 0.6770; 0.6813 0.9130 0.9287; 0.8999 0.0982 0.1022; 0.8682 0.1059 0.3655; 0.8832 0.1059 0.6165; 0.8425 0.1283 0.8560; 0.8212 0.3364 0.1755; 0.9327 0.3411 0.4238; 0.8174 0.3450 0.6701; 0.9303 0.3487 0.9243; 0.8894 0.6078 0.1267; 0.8660 0.6066 0.3758; 0.8854 0.6091 0.6257; 0.8647 0.6188 0.8774; 0.8180 0.8373 0.1827; 0.9339 0.8425 0.4275; 0.8150 0.8429 0.6805; 0.9354 0.8626 0.9342"}}, "notes_on_the_results": {"doubts": ["In LDA, the Pbcn phase relaxed to a structure nearer to the tetragonal phase. It ended 0.14 Å rms from the pure tetragonal phase, with 0 atoms over 0.7 Å from its sites, and 8% of the way to the monoclinic phase."]}, "run_times": ["one phase's search with PET-MAD, and its r²SCAN+rVV10 relaxations in our DFT code, 20 runs (96 atoms): 124 to 729 s each on 8 vCPUs (AMD EPYC, AMD EPYC 9755, Intel Xeon).", "tighter r²SCAN+rVV10 relaxations of the phases in our DFT code, 15 runs (96 atoms): 61 to 104 s each on 8 vCPUs (AMD EPYC 9755).", "r²SCAN+rVV10 single points in our DFT code, with a search for lower electronic states and Bader charges (96 atoms): 1,982 s on 8 vCPUs (AMD EPYC 9755).", "the phases, bands and saddle relaxed again in r²SCAN, in our DFT code, with steps from PET-MAD (96 atoms): 2,246 s on 8 vCPUs (AMD EPYC 9755).", "tighter r²SCAN relaxations of the phases in our DFT code (96 atoms): 362 s on 8 vCPUs (AMD EPYC 9755).", "r²SCAN single points in our DFT code, with a search for lower electronic states (96 atoms): 851 s on 8 vCPUs (AMD EPYC 9755).", "the phases, bands and saddle relaxed again in PBEsol, in our DFT code, with steps from PET-MAD (96 atoms): 1,511 s on 8 vCPUs (AMD EPYC 9755).", "tighter PBEsol relaxations of the phases in our DFT code (96 atoms): 234 s on 8 vCPUs (AMD EPYC 9755).", "PBEsol single points in our DFT code, with a search for lower electronic states (96 atoms): 183 s on 8 vCPUs (AMD EPYC 9755).", "the phases, bands and saddle relaxed again in LDA, in our DFT code, with steps from PET-MAD (96 atoms): 1,917 s on 8 vCPUs (AMD EPYC 9755).", "tighter LDA relaxations of the phases in our DFT code (96 atoms): 291 s on 8 vCPUs (AMD EPYC 9755).", "LDA single points in our DFT code, with a search for lower electronic states (96 atoms): 202 s on 8 vCPUs (AMD EPYC 9755).", "HSE06 single points in our DFT code, with a search for lower electronic states, 2 runs (96 atoms): 75 s each on one H100.", "r²SCAN+rVV10 single points in our DFT code, with a search for lower electronic states, 3 runs (96 atoms): 212 to 281 s each on 8 vCPUs (AMD EPYC 9755)."]}